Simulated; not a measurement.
{"property": "migration barrier of a dopant or an impurity", "host": "Pt", "host_structure": "fcc", "guest": "Ru", "defect": "Ru on a site of Pt, paired with a vacancy of Pt", "definition": "The highest point of the lowest path that was found on which the guest can travel without end in at least one direction, counted from the defect's lowest form (a form is a relaxed local minimum). As for diffusion in equilibrium, the path needn't pass through that form, though a guest that starts there has to get out of it first. Only paths on which the vacancy stays within 4.0 Å of the guest's site count, so the path has any way that the vacancy needs round the guest as well as their exchange. It leaves out the energy to form the vacancy.", "method": "Plane-wave PAW DFT in our DFT code, on the host's r²SCAN lattice, with the supercell fixed and all atoms free. Forms were relaxed from many starts and joined by climbing-image elastic bands, in r²SCAN at 420 eV, in 108 sites with 2×2×2 k-points. In all it took 7 relaxations and 7 bands in r²SCAN. r²SCAN's barrier is from single points on the deciding structures, at 520 eV with 4×4×4 k-points. It has no spin polarisation. There is no zero-point, thermal, spin–orbit or added dispersion term.", "known_errors": "r²SCAN missed 10 measured activation energies of solutes in Cu and Al by 0.23 eV on average (at worst 0.56 too low). No other host was checked. The search can miss a lower form or path. A second one, with other random starts and twice the effort, moved 3 of 97 barriers by over 0.1 eV. VASP, on the same structures, came within 0.02 eV of 18 r²SCAN barriers of closed-shell defects in hosts with a gap, on average, and 0.11 at worst.", "doubts": ["Some of these results are doubtful; see the notes after them."], "migration_barrier_eV": {"r2SCAN": 1.92}, "r2SCAN_barrier_is_for_travel": "in all three dimensions", "highest_hop_in_which_the_guest_moves": {"top_over_the_lowest_form_eV": {"r2SCAN": 1.92}, "top_over_its_own_lower_end_in_r2SCAN_as_relaxed_eV": 2.01}, "diffusion_by_thermal_vacancies": {"about": "The activation energy is the formation energy, less the binding (positive if they attract), plus the migration barrier, all in r²SCAN.", "r2SCAN_vacancy_formation_eV": 0.58, "r2SCAN_binding_of_the_lowest_pair_eV": 0.08, "r2SCAN_activation_energy_eV": 2.42}, "directions": {"about": "These are r²SCAN's as relaxed, and those by extent count from form A. Directions and planes are in the conventional cell, and stand for their equivalents, which together may span more dimensions than one path does. All but the lowest had a lighter search, and so are upper bounds.", "r2SCAN_barriers_by_extent_of_travel_eV": {"in all three dimensions": 2.19}}, "path": {"about": "Structures and energies here are r²SCAN's as relaxed, before the final single points, and energies count from form A. A letter stands for all of a form's copies by symmetry, and a hop may be taken either way. Up to five of the lowest forms are listed, with those on the path. Other atoms than those named may lie well off their sites.", "forms": {"A": {"r2SCAN_energy_eV": 0.0, "is": "Ru on a site of Pt, with a site of Pt empty 3.9 Å from its own. Nearest to the guest are 12 Pt at 2.74 to 2.77 Å."}, "B": {"r2SCAN_energy_eV": 0.17, "is": "Ru on a site of Pt, with a site of Pt empty 2.8 Å from its own. Nearest to the guest are 11 Pt at 2.70 to 2.76 Å."}}, "hops": [{"hop": 1, "between": ["B", "A"], "largest_moves": "Pt by 2.6 Å", "r2SCAN_energies_along_it_eV": [0.17, 0.47, 1.24, 1.56, 1.19, 0.45, 0.0]}, {"hop": 2, "between": ["B", "B"], "largest_moves": "Ru by 2.8 Å", "r2SCAN_energies_along_it_eV": [0.17, 0.58, 1.75, 2.19, 1.75, 0.58, 0.17], "is_the_highest": true}], "a_sequence_of_hops_that_repeats": [1, 2, 1], "at_the_highest_saddle": "Nearest to the guest are 4 Pt at 2.52 Å and 4 Pt at 2.88 to 2.90 Å."}, "r2SCAN_as_relaxed_by_sites_in_the_supercell_eV": {"108": 2.19}, "structures": {"about": "The cells are the host's r²SCAN ones. The atoms are those within 4.5 Å of the guest, in Å from it, as r²SCAN relaxed them. The saddle needn't lie beside the lowest form.", "space_group": "Fm-3m (225)", "conventional_cell_ang": [[3.94, 0.0, 0.0], [0.0, 3.94, 0.0], [0.0, 0.0, 3.94]], "supercell_ang": [[0.0, 0.0, 11.82], [11.82, 0.0, 0.0], [0.0, 11.82, 0.0]], "lowest_form": ["Ru 0.00 0.00 0.00", "Pt -1.97 -1.90 0.00", "Pt -1.97 1.90 0.00", "Pt -1.97 0.00 1.90", "Pt -1.97 0.00 -1.90", "Pt 0.00 -1.94 1.94", "Pt 0.00 -1.94 -1.94", "Pt 0.00 1.94 1.94", "Pt 0.00 1.94 -1.94", "Pt 1.97 -1.95 0.00", "Pt 1.97 1.95 0.00", "Pt 1.97 0.00 -1.95", "Pt 1.97 0.00 1.95", "Pt 0.03 -3.95 0.00", "Pt 0.03 0.00 -3.95", "Pt 0.03 0.00 3.95", "Pt 0.03 3.95 0.00", "Pt 3.98 0.00 0.00"], "highest_saddle": ["Ru 0.00 0.00 0.00", "Pt -0.96 0.96 -2.12", "Pt -0.96 0.96 2.12", "Pt 0.98 -0.98 -2.11", "Pt 0.98 -0.98 2.11", "Pt -2.75 0.84 0.00", "Pt -0.84 2.75 0.00", "Pt 0.86 -2.77 0.00", "Pt 2.77 -0.86 0.00", "Pt -2.90 -1.00 -1.96", "Pt -2.90 -1.00 1.96", "Pt 1.00 2.90 -1.96", "Pt 1.00 2.90 1.96", "Pt -0.98 -2.91 -1.96", "Pt -0.98 -2.91 1.96", "Pt 2.91 0.98 -1.96", "Pt 2.91 0.98 1.96", "Pt -2.88 -2.90 0.00", "Pt 2.90 2.89 0.00", "Pt -1.00 -1.02 -4.01", "Pt 1.02 1.00 -4.01", "Pt -1.00 -1.02 4.01", "Pt 1.02 1.00 4.01"]}, "notes_on_the_results": {"doubts": ["The final single points moved r²SCAN's barrier by -0.27 eV, so it depends on the k-points, or on which electronic state a run finds."]}, "warnings_in_any_run_including_those_set_aside": {"cutoff_below_recommended": "The cutoff of 420 eV is below the recommended 500 eV."}, "run_times": ["a stretch of the search, which is many r²SCAN relaxations and elastic bands, in our DFT code, 2 runs (107 atoms): 937 to 6,831 s each on 16 vCPUs (AMD EPYC).", "r²SCAN single point, at the higher cutoff and on the finer mesh, in our DFT code, 3 runs (107 atoms): 525 to 617 s each on 16 vCPUs (AMD EPYC).", "r²SCAN relaxation and single point of a cell without the pair, in our DFT code, 3 runs (107 to 108 atoms): 673 to 891 s each on 16 vCPUs (AMD EPYC)."]}